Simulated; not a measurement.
{"formula": "Mg2TaNi3Sb3", "space_group": "Cc", "property": "effective masses", "method": {"name": "r²SCAN without spin–orbit coupling or phonons, as the bare bands' conductivity masses, averaged over each edge's carriers at 300 K", "program": "The DFT code and BoltzTraP2 26.3.1", "known_error": "We have no test on the edges of a gap that may lie between d levels, whose masses depend strongly on the functional."}, "notes": ["A carrier's mass is the harmonic mean over directions.", "The distance to the next band is the least at one k-point, among the states within 0.1 eV of the edge.", "Coordinates of k are in the reciprocal axes of the conventional cell."], "caution": "Some of these results are doubtful; see the notes after them.", "structure": {"cell": {"a": 7.358, "b": 12.73, "c": 7.341, "beta": 109.46}, "sites": [["Mg", "4a", 0, 0.0835, 0], ["Mg", "4a", 0.0051, 0.2508, 0.5004], ["Ta", "4a", 0.0059, 0.4171, 0.0037], ["Ni", "4a", 0.3619, 0.4162, 0.121], ["Ni", "4a", 0.385, 0.2411, 0.6212], ["Ni", "4a", 0.3891, 0.0757, 0.1377], ["Sb", "4a", 0.2471, 0.0838, 0.7544], ["Sb", "4a", 0.2551, 0.2476, 0.2505], ["Sb", "4a", 0.2581, 0.4132, 0.7491]], "relaxed_in": "r²SCAN", "starting_structure": "a calculated one from the Open Quantum Materials Database"}, "values": {"electron_mass_mₑ": 0.91, "electron_masses_by_direction_mₑ": {"at 14° from c": 0.77, "at 14° from the normal to the bc plane": 0.98, "along b": 1.0}, "electron_density_of_states_mass_mₑ": 2.1, "effective_density_of_conduction_states_at_300_K_per_cm3": 7.4e+19, "conduction_bottom_at": "near k = (0.69, 0, −0.32)", "distance_to_the_next_conduction_band_eV": 0.03, "hole_mass_mₑ": 0.73, "hole_masses_by_direction_mₑ": {"along b": 0.65, "at 4° from the normal to the bc plane": 0.72, "at 4° from c": 0.83}, "hole_density_of_states_mass_mₑ": 0.99, "effective_density_of_valence_states_at_300_K_per_cm3": 2.5e+19, "valence_top_at": "Γ", "distance_to_the_next_valence_band_eV": 0.0}, "ground_state": {"method": "r²SCAN", "program": "dft", "energy_above_hull_meV_per_atom": 0, "magnetic_order": "none"}, "notes_on_the_results": {"notes": ["HSE06 puts the conduction bottom at zone-boundary point k = (0, 1, 0), so the electrons' masses may differ from these.", "The remaining notes are on the crystal's structure and ground state.", "Without spin–orbit coupling, a narrow gap in r²SCAN of a compound of Sb, Te, Hg or Tl can be too wide as well as too narrow."]}, "run_times": {"this_property": ["r²SCAN single point with band energies, 6 runs (18 atoms, 80 k-points): from 24 s (bands at 63 k-points) to 90 s (bands at 320 k-points) on 16 vCPUs, summing to 5.7 min.", "r²SCAN single point with band energies (18 atoms, 80 k-points, bands at 1 k-point): 31 s on 4 vCPUs (AMD EPYC).", "BoltzTraP2, band interpolation and Boltzmann transport (18 atoms, 6 bands, 707 irreducible k-points): 30 s on 4 vCPUs (AMD EPYC).", "Together these used 96 vCPU-minutes."]}}